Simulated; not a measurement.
{"formula": "ScAuSi", "space_group": "P-6m2", "property": "a calculation that gave no result", "of": {"calculation": "a search for hops corrected by DFT", "settings": {"ion": "Au", "by": "interstitial", "directions": 1}}, "method": {"name": "a search for hops corrected by DFT, for the crystal as relaxed in r²SCAN", "program": "UPET 0.3.1, and the DFT code"}, "structure": {"cell": {"a": 4.222, "c": 6.87}, "sites": [["Sc", "1a", 0, 0, 0], ["Sc", "1b", 0, 0, 0.5], ["Au", "2h", "1/3", "2/3", 0.2146], ["Si", "2i", "2/3", "1/3", 0.296]], "relaxed_in": "r²SCAN", "starting_structure": "a measured one from the Crystallography Open Database"}, "ground_state": {"method": "r²SCAN", "program": "dft", "energy_above_hull_meV_per_atom": 0, "magnetic_order": "none"}, "notes_on_the_results": {"notes": ["No barrier is given for interstitial Au, since DFT didn't settle the saddle in 10 steps from the learned potential's structure. The search ran in the learned potential PET-MAD, in a supercell of 54 atoms that repeats every 10.0 Å, with the crystal's lattice held. The interstitial is neutral, since the crystal is a metal. As the potential relaxes it in this supercell, without DFT, the interstitial can rest in several forms. Form A is at (0.67, 0.33, 0.00), with 2 Si at 2.48 Å, 3 Sc at 2.70 Å and 6 Au at 2.85 to 2.90 Å. Form B, which is 0.15 eV higher, is at (0.67, 0.33, 0.50), with 2 Si at 2.39 Å, 3 Sc at 2.75 Å and 6 Au at 3.04 to 3.07 Å. In r²SCAN, form A is the lowest, and form B is 0.42 eV higher. Energies are counted from the interstitial's lowest form, and the potential's values, in the same supercell, are in brackets. Those values, all of the potential's other figures below and the lengths of the hops come from structures that the potential relaxed and DFT didn't. The interstitial's hops calculated in r²SCAN are one from form B to form B, of 4.22 Å along a, with its saddle at 1.40 eV (1.47); one from form A to form B, of 3.41 Å along c, at 2.09 eV (1.94); one from form B to form B, in which 2 atoms move together, by 3.12 and 3.12 Å, at 2.09 eV (1.94); one from form A to form A, of 4.22 Å along a, at 2.24 eV (1.96); one from form A to form A, in which 2 atoms move together, by 2.83 and 2.83 Å, at 2.41 eV (2.15); one from form A to form B, in which 2 atoms move together, by 3.14 and 2.83 Å, at 2.55 eV (1.80). DFT's steps broke off before they had settled the saddle at 2.41 eV, so that energy is only the last step's, and is no result. The potential's own energies, on structures that it relaxed and DFT didn't, give 1.47 eV in this supercell. Taken as they stand, DFT's give a path in the ab plane at 1.40 eV. That figure comes from a run that broke down, so it is no result. The potential's own figures are also in doubt, since the top of a hop that may decide the barrier changes from 2.15 to 0.13 eV between supercells of 54 and 216 atoms. Within one search, any second potential only recalculates the energies, with no atom moved, and its figures aren't given here.", "The remaining notes are on the crystal's structure and ground state.", "Spin–orbit coupling takes the ground state's density of states at the Fermi level from 0.12 to 0.15 per eV per atom."]}, "run_times": {"this_calculation": ["The learned potential PET-MAD, relaxations and nudged elastic bands for an interstitial's hops, then single points of the smaller cell in PET-OMat (55 atoms, at least 8 paths, minima and saddles relaxed again with 217 atoms): 63 min on 16 vCPUs (AMD EPYC).", "The learned potential PET-MAD, finite-difference Hessian to precondition DFT's steps, 8 runs (55 atoms): 37 to 57 s each on 4 vCPUs (AMD EPYC), summing to 5.8 min.", "r²SCAN single point, 46 runs (55 atoms, 4×4×4 k-mesh): 39 s to 2.1 min each on 16 vCPUs (AMD EPYC), summing to 70 min.", "Together these used 36 vCPU-hours."]}}